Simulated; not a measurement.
{"molecule": "[MgBr2]2", "what": "The cross section and rate for the ionisation of magnesium dibromide dimer by electrons, with its polarisability, in the gas", "formula": "Br4Mg2", "about": "Each species is calculated as one molecule in vacuum, in its lowest form found. Molecules are chosen to fill series, and some have never been made.", "series": ["The ions of the dimer of MgX2, in the gas"], "method": {"structure": "The lowest form found of the neutral, a singlet, from starts that the learned potential OrbMol-v2 proposed. It was relaxed in ωB97X-D3(BJ), in PySCF.", "cross_section": "The binary-encounter-Bethe (BEB) model of Kim and Rudd (Phys. Rev. A 50, 3954), a formula with no fitted constant, on the binding and kinetic energies of Hartree–Fock orbitals from PySCF 2.15.1. Those are in def2-TZVP. The level with the largest share (94%) of the orbital that ωB97X-D3(BJ)'s ion lacks is moved to ωB97M-V's vertical ionisation energy, as is any that lies above that, and the others keep Hartree–Fock's energies, which are often too deep. The rates depend strongly on those levels, so they're rougher than the peak. It's the total over all the ions that a collision gives, but leaves out excitation followed by autoionisation. Orbitals of like energies are listed together. Atoms beyond Ne have that basis uncontracted, and SBKJC core potentials, after Huo and Kim (Chem. Phys. Lett. 319, 576). Ionisation from those cores is left out.", "on_G₀W₀'s_levels": "The same sum, on ωB97X-D3(BJ)'s orbitals in that basis, with their binding energies from PySCF's G₀W₀ (density-fitted, by analytic continuation), and with no level moved. Each estimates a band of the photoelectron spectrum, without spin–orbit coupling, though beyond about 20 eV a real band often breaks up into satellites. Levels that DFT puts deeper than 40 eV only keep DFT's energies, and are marked so. A level's make-up is Löwdin's, in the free atoms' orbitals.", "dipole_and_polarisability": "ωB97M-V without its VV10 term, in PySCF, with all electrons in x2c-TZVPPall and diffuse functions. The polarisability is the electronic part alone, from the dipole in small static fields."}, "checks_against_measurements": ["On 13 measured peak cross sections of main-group molecules (etchants, CO2 and halides of Si, Ga, Ge and Sn), BEB on Hartree–Fock's levels is off by a mean of 1.54 Å² (20.6%), and it misses the limits that were set beforehand (20% in values, 50% in their differences, and 85% of those with the right sign). Its mean signed error is -9.8%, and its largest is 3.71 Å². Its differences between related molecules are 38% off, and 10 of the 11 that are clearly not zero have the right sign. On those 13, BEB on G₀W₀'s levels is off by 22.7%, and misses the limits too. On 7 more (alcohols, oxides of nitrogen and C2H2), which are too few to judge, the two are off by 12.5% and 20.6%, or 16.1% and 19.5% with a rough value for SiMe4.", "The rates, and the cross sections away from the peak, aren't checked.", "On 240 measured photoelectron bands up to 20 eV, of 50 small closed-shell molecules with no metal (matched in order), G₀W₀ is off by a mean of 0.24 eV (1.6%) and at most 1.0 eV, which passes the limit of 3% that was set beforehand. On 58 measured first bands of closed shells, many with heavy atoms, G₀W₀ is off by a mean of 0.15 eV (1.3%) and at most 0.5 eV, which passes the limit of 3% that was set beforehand. Radicals' aren't checked.", "On 16 measured polarisabilities (of hydrides, halides, three metallocenes and OsO4), ωB97M-V is off by a mean of 0.31 Å³ (3.6%), which passes the limit of 6% that was set beforehand, as do its trends. It had no case like this one, so this counts as unchecked."], "vertical_ionisation_energy_eV": {"ωB97M-V": 10.39, "PBE0-D3(BJ)": 9.65, "r²SCAN-D4": 9.38, "B2GP-PLYP-D3(BJ)": 10.31, "CCSD(T)": 10.48}, "Hartree–Fock_orbitals_[binding_eV,kinetic_eV,electrons]": [[11.0, 16.9, 8, "moved to the ionisation energy"], [12.1, 17.1, 4], [12.7, 18.3, 4], [13.1, 16.2, 2], [13.6, 16.9, 2], [14.2, 15.1, 2], [14.9, 14.8, 2], [27.0, 13.0, 4], [29.1, 12.9, 4]], "BEB_cross_section_Å²": {"12 eV": 1.09, "15 eV": 4.47, "20 eV": 10.1, "30 eV": 16.1, "50 eV": 20.0, "70 eV": 20.0, "100 eV": 18.5, "200 eV": 13.6, "500 eV": 7.52, "1000 eV": 4.44}, "its_peak": {"eV": 59, "Å²": 20.2}, "BEB_rate_coefficient_for_Maxwellian_electrons_m³_per_s": {"kT = 2 eV": {"value": 6.7e-16, "with_the_methods'_highest_and_lowest_ionisation_energies": [6.4e-16, 1.1e-15]}, "kT = 3 eV": {"value": 5.6e-15, "with_the_methods'_highest_and_lowest_ionisation_energies": [5.4e-15, 7.9e-15]}, "kT = 5 eV": {"value": 3.5e-14, "with_the_methods'_highest_and_lowest_ionisation_energies": [3.4e-14, 4.4e-14]}, "kT = 10 eV": {"value": 1.7e-13, "with_the_methods'_highest_and_lowest_ionisation_energies": [1.6e-13, 1.9e-13]}}, "on_G₀W₀'s_levels": {"G₀W₀_levels_[binding_eV,kinetic_eV,electrons,make-up]": [[10.6, 17.0, 8, "99% Br 4p"], [11.6, 17.2, 4, "94% Br 4p"], [12.2, 18.5, 4, "100% Br 4p"], [12.5, 16.2, 2, "98% Br 4p"], [13.0, 16.9, 2, "98% Br 4p"], [13.6, 14.9, 2, "84% Br 4p"], [14.2, 14.7, 2, "86% Br 4p"], [23.2, 13.3, 4, "96% Br 4s"], [25.0, 13.1, 4, "94% Br 4s"]], "BEB_cross_section_Å²": {"12 eV": 0.987, "15 eV": 4.83, "20 eV": 10.6, "30 eV": 17.1, "50 eV": 21.1, "70 eV": 21.0, "100 eV": 19.4, "200 eV": 14.2, "500 eV": 7.85, "1000 eV": 4.63}, "its_peak": {"eV": 58, "Å²": 21.3}, "BEB_rate_coefficient_for_Maxwellian_electrons_m³_per_s": {"kT = 2 eV": 6.8e-16, "kT = 3 eV": 5.8e-15, "kT = 5 eV": 3.7e-14, "kT = 10 eV": 1.8e-13}, "agreement": "Its first level, at 10.54 eV, is within 1% of ωB97M-V's vertical ionisation energy without its spin–orbit shift. Its peak is 6% above that on Hartree–Fock's levels, and its rate at kT = 3 eV is 4% above theirs."}, "in_ωB97M-V": {"dipole_moment_D": 0.02, "mean_polarisability_Å³": 18.7}, "atoms_in_ωB97X-D3(BJ)_Å": "Mg 0.000 0.000 0.000; Br -0.885 0.763 -2.004; Br 0.329 1.117 2.190; Mg 1.239 -1.096 2.844; Br 2.113 -1.863 4.852; Br 0.913 -2.212 0.653", "run_times": ["ωB97X-D3(BJ) relaxations of a neutral species, with its vibrations, and its single points in four functionals and with spin–orbit coupling, and its ions at that structure, its Hartree–Fock orbitals and its dipole in small fields, in PySCF (6 atoms): 1,012 s on 8 vCPUs (AMD EPYC).", "ωB97X-D3(BJ) single points of a neutral and its cation, with the neutral's Hartree–Fock orbitals and G0W0 levels, in PySCF (6 atoms): 333 s on 8 vCPUs (AMD EPYC)."]}